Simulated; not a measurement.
{"formula": "BAsO3", "space_group": "P2_1/c", "property": "orbital make-up of the electronic states", "method": {"name": "r²SCAN+rVV10, with Löwdin's projections of the states", "program": "our DFT code", "known_error": "In our tests on 61 crystals, our DFT code and VASP agreed within 0.05 eV on a centre and 1 point on a share nine times in ten, but another choice of orbitals often changes a share by 10 to 60% of itself, and typically moves a centre by 0.1 eV, or by 0.3 for an early metal's d and 0.7 for a metal's p."}, "notes": ["Our DFT code projects the states on free atoms' orbitals, made orthogonal by Löwdin's method, and our own script averages over energy, so counts and shares are approximate.", "A shell's centre is the mean energy of the middle 80% of its filled states, over all its element's atoms, and its marks are the means around their 10% and 90% points. Its count includes its share of the bonds, so a formally empty shell has one too.", "What a shell has below the lowest energy that is counted, as in the 2s bands of N, O and F, is left out, so its count can be short.", "Energies are from the valence-band top, and states are counted down to −12 eV, or −17 for As 4s. A shell may have gaps between its marks, so its centre is a mean and needn't be a level. Weight in a distant band can pull a mark far out, and the centre too.", "The shares of the highest filled and the lowest empty state are means over any states that are degenerate with them. Those within 0.3 eV can differ, since a flatter band nearby can outweigh that state.", "The rest of the states lies in shells that aren't named, such as most elements' outer s, or in no orbital, as between the atoms.", "The remaining notes are on the crystal's structure and ground state.", "The gap in r²SCAN+rVV10 is typically 20 to 30% too narrow, by our tests."], "structure": {"cell": {"a": 6.453, "b": 4.891, "c": 8.257, "beta": 106.56}, "sites": [["B", "4e", 0.2085, 0.2431, 0.1276], ["As", "4e", 0.234, 0.6528, 0.3826], ["O", "4e", 0.0536, 0.0861, 0.1684], ["O", "4e", 0.2723, 0.4954, 0.1972], ["O", "4e", 0.31, 0.151, 0.0133]], "relaxed_in": "r²SCAN+rVV10", "starting_structure": "a calculated one from the Open Quantum Materials Database"}, "values": {"filled_shells": {"B 2p": {"electrons_per_atom": 1.1, "centre_eV": -5.26, "lower_mark_eV": -8.5, "upper_mark_eV": -2.8}, "As 4s": {"electrons_per_atom": 1.5, "centre_eV": -6.96, "lower_mark_eV": -11.0, "upper_mark_eV": -0.5}, "As 4p": {"electrons_per_atom": 1.7, "centre_eV": -4.17, "lower_mark_eV": -7.4, "upper_mark_eV": -0.5}, "O 2p": {"electrons_per_atom": 4.9, "centre_eV": -3.72, "lower_mark_eV": -8.2, "upper_mark_eV": -1.2}}, "shares_within_0.3_eV_of_the_valence_band_top_percent": {"O 2p": 57, "As 4p": 22, "As 4s": 18, "B 2p": 1, "the rest": 3}, "shares_within_0.3_eV_of_the_conduction_band_bottom_percent": {"As 4p": 64, "O 2p": 10, "B 2p": 3, "the rest": 23}, "shares_of_the_highest_filled_state_percent": {"O 2p": 53, "As 4p": 26, "As 4s": 17, "B 2p": 1, "the rest": 3}, "shares_of_the_lowest_empty_state_percent": {"As 4p": 65, "O 2p": 9, "B 2p": 2, "the rest": 23}}, "ground_state": {"method": "r²SCAN+rVV10", "program": "our DFT code", "energy_above_hull_meV_per_atom": 44, "magnetic_order": "none"}, "run_times": {"this_property": ["Our DFT code, r²SCAN+rVV10 single point with density of states (20 atoms, 80 k-points, 756-point k-mesh for the density of states): 30 s on 16 vCPUs (AMD EPYC)."]}}